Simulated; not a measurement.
{"formula": "CsK2Na3Cl6", "space_group": "C2/m", "property": "band gap", "method": {"name": "HSE06, without phonons or spin–orbit coupling, but for the values that name the coupling", "program": "dft"}, "notes": ["Coordinates of k are in the reciprocal axes of the conventional cell."], "structure": {"cell": {"a": 18.741, "b": 4.195, "c": 8.674, "beta": 105.2}, "sites": [["Cs", "2a", 0, 0, 0], ["K", "4i", 0.3329, 0, 0.6656], ["Na", "2c", 0, 0, 0.5], ["Na", "4i", 0.3328, 0, 0.1735], ["Cl", "4i", 0.1619, 0, 0.5952], ["Cl", "4i", 0.1801, 0, 0.0727], ["Cl", "4i", 0.4923, 0, 0.2875]], "relaxed_in": "r²SCAN+rVV10", "starting_structure": "a calculated one from the Alexandria database"}, "values": {"band_gap_eV": 6.24, "gap_type": "direct", "valence_top_at": "Γ", "conduction_bottom_at": "Γ", "least_direct_gap_eV": 6.24, "band_gap_with_spin_orbit_eV": 6.22}, "ground_state": {"method": "r²SCAN+rVV10", "program": "dft", "energy_above_hull_meV_per_atom": 51, "band_gap_eV": 5.48, "magnetic_order": "none"}, "notes_on_the_results": {"notes": ["The valence bands are as high at the zone-boundary point k = (0.5, 0.5, −0.5), to within 0.01 eV.", "The gap with spin–orbit coupling is HSE06's, less the 0.02 eV that the coupling takes from the gap in r²SCAN on this structure."], "on_the_method": {"known_error": "In our tests on 19 halides to which it gave over 6 eV, HSE06 was 2 eV narrower than the measured gap on average."}}, "run_times": {"this_property": ["HSE06 single point with band energies (12 atoms, 25 k-points, bands at 7 k-points): 21 s on 16 vCPUs (Intel Xeon).", "r²SCAN single point, 2 runs (12 atoms): 11 s (36 k-points) and 20 s (135 k-points) on 4 vCPUs (Intel Xeon).", "r²SCAN single point with band energies (12 atoms, 36 k-points, bands at 64 k-points): 13 s on 16 vCPUs (Intel Xeon).", "r²SCAN single point with band energies, 2 runs (12 atoms, 36 k-points): 12 s (bands at 15 k-points) and 13 s (bands at 21 k-points) on 4 vCPUs (Intel Xeon).", "r²SCAN+SOC single point with band energies (12 atoms, 36 k-points, with a search for the band edges over many further k-points): 15 s on 16 vCPUs (Intel Xeon).", "Together these used 17 vCPU-minutes.", "Of these, the runs added for a study of the band edges with spin–orbit coupling (methods run: r²SCAN, r²SCAN+SOC) used 11 vCPU-minutes.", "A calculation may also rest on runs that weren't added for it."]}}